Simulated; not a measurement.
{"formula": "SrMg3SiN4", "space_group": "I4_1/a", "property": "point defect", "of": {"defect": "Co on Mg's site", "site": ["Mg", "16f", 0.0213, 0.4104, 0.5604]}, "method": {"name": "HSE06 supercell at one k-point, with the atoms held where r²SCAN left them after a search in PBEsol, and corrected for its size", "program": "VASP 6.6.1, with our DFT code for the band gap and the permittivities, and pydefect 0.10.1 for the correction", "known_error": "Twelve levels of V to Ni in five semiconductors, none an oxide or halide, lay 0.2 eV too near the valence band on average and up to 0.75."}, "notes": ["Only the nearest neighbours are listed, so longer bonds may be left out.", "The remaining notes are on the crystal's structure and ground state.", "The gap in r²SCAN is typically 20 to 30% too narrow, by our tests."], "caution": "Some of these results are doubtful; see the notes after them.", "values": {"host_band_gap_eV": 3.76, "stable_charges": [1, 0, -1, -2], "transition_levels": [{"charges": "+1/0", "above_valence_band_eV": 0.85, "below_conduction_band_eV": 2.91}, {"charges": "0/-1", "above_valence_band_eV": 2.85, "below_conduction_band_eV": 0.92}, {"charges": "-1/-2", "above_valence_band_eV": 3.63, "below_conduction_band_eV": 0.13}]}, "structure": {"origin_choice": 2, "cell": {"a": 11.519, "c": 13.543}, "sites": [["Sr", "16f", 0.2393, 0.0113, 0.3248], ["Mg", "16f", 0.0032, 0.3898, 0.8204], ["Mg", "16f", 0.0213, 0.4104, 0.5604], ["Mg", "16f", 0.0264, 0.4044, 0.0621], ["Si", "16f", 0.0358, 0.427, 0.3064], ["N", "16f", 0.0436, 0.096, 0.4171], ["N", "16f", 0.0531, 0.0767, 0.2001], ["N", "16f", 0.0804, 0.0749, 0.6856], ["N", "16f", 0.0934, 0.086, 0.9485]], "relaxed_in": "r²SCAN", "starting_structure": "a measured one from the Crystallography Open Database"}, "ground_state": {"method": "r²SCAN", "program": "our DFT code", "energy_above_hull_meV_per_atom": 0, "magnetic_order": "none"}, "notes_on_the_results": {"notes": ["Charges from +3 to −3 were calculated, in a supercell of 72 atoms whose images lie 10.6 Å apart. There, at one mean-value k-point, away from Γ, VASP relaxed 39 defect structures with PBEsol, and then, with r²SCAN, the best at each charge that the defect held. A relaxation stops, often at its first step in the second functional, once it is predicted to gain under 4 meV more in the first or 8 meV in the second, and that gain is counted. One that runs out of steps may have up to 50 meV left. The size correction (after Kumagai and Oba) uses a static permittivity of 16.7 to 17.1 by axis. Of three sites it is on the one that is lowest at a charge of +1, by 0.36 and 0.82 eV in PBEsol. Its other charges were started only there, and on another site its levels may differ.", "VASP then ran HSE06 on six of the defect's structures and on the perfect cell, with the atoms held. Those are the states that were stable in r²SCAN or might become so, with any other spin that lay lowest in PBEsol but that neither of the two could hold, and the hybrid hasn't tested any other charge. The valence-band top is the perfect cell's highest level, moved by r²SCAN's step from its k-point to the true top, and the gap of 3.8 eV is HSE06's by our DFT code.", "As the Fermi level rises through the gap, the defect's charge goes from +1 to 0, then −1, then −2. (+1/0) lies 0.85 eV above the valence-band top and 2.91 eV below the conduction-band bottom. (0/−1) lies 2.85 eV above the valence-band top and 0.92 eV below the conduction-band bottom. (−1/−2) lies 3.63 eV above the valence-band top and 0.13 eV below the conduction-band bottom.", "Counting from the valence-band top, the study from r²SCAN's energies, in the same gap, has (+2/+1) at 0.37 eV; (+1/0) at 1.31 eV; (0/−1) at 2.67 eV; (−1/−2) at 3.48 eV.", "At a charge of +1, with four unpaired electrons and 77% of the atoms' spin on one Co, it has 4 N at 1.86 to 2.13 Å, where Mg had 4 N at 2.00 to 2.18 Å. At a charge of 0, with three unpaired electrons and 90% of the atoms' spin on one Co, it has 4 N at 1.93 to 2.25 Å, where Mg had 4 N at 2.00 to 2.18 Å. At a charge of −1, with two unpaired electrons and 93% of the atoms' spin on one Co, it has 2 N at 1.85 to 1.89 Å, where Mg had 4 N at 2.00 to 2.18 Å (of which 2 N are now 2.75 to 2.78 Å away), and lies 0.7 Å off the site. At a charge of −2, with one unpaired electron and 88% of the atoms' spin on one Co, it has 2 N at 1.91 to 1.93 Å, where Mg had 4 N at 2.00 to 2.18 Å (of which 2 N are now 2.84 Å away), and lies 0.8 Å off the site.", "Where Co has a partly filled d or f shell, its levels are less sure, since its structures and spins come from semilocal functionals, and a hybrid too can misplace such a shell. That near the conduction-band bottom, and at so high a charge, (−1/−2) may not lie in the gap at all, given the error of the correction for the cell's size.", "In r²SCAN another spin lay about as low at a charge of +2. The hybrid may not have been run with that spin, so such a charge may be more stable than it seems here.", "HSE06 often makes so wide a gap too narrow, by a few tenths of an eV or, in the widest, by over 2 eV, so levels may lie further from one edge or both than is given, and one just inside the true gap may be missed."]}, "run_times": {"this_property": ["Our DFT code, r²SCAN single point (72 atoms, 16 k-points): 28 s on 4 vCPUs (Intel Xeon 6975P-C).", "Our DFT code, HSE06 single point with band energies (72 atoms, 2×2×2 k-mesh, bands at 2 k-points): 3.5 min on 32 vCPUs (AMD EPYC).", "Our DFT code, r²SCAN single point with band energies (72 atoms, 3×3×3 k-mesh, bands at 4 k-points): 13 s on 16 vCPUs (AMD EPYC).", "Our DFT code, r²SCAN DFPT Γ-point phonons, permittivity and Born charges with their ground state (72 atoms, 16 k-points, further k-points of its own for the field's response): 5.7 min on 16 vCPUs (AMD EPYC).", "pydefect, finite-size charge corrections, 50 runs: 2 to 3 s each on 4 vCPUs, summing to 2.1 min.", "Its runs, timed or not, include those on the perfect crystal, and the semilocal search for the defect's structures."]}}